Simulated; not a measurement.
{"material": "amorphous Al₈₅Hf₁₅ oxide", "family": "amorphous high-κ oxides", "design": {"base": "Al", "second": "Hf", "second_percent": 15, "third": null, "third_percent": 0, "fourth": null, "fourth_percent": 0, "nitrogen": 0}, "nominal_atomic_percent": {"Al": 33.01, "Hf": 5.83, "O": 61.17}, "method": "One cell of this glass, which learned potentials quenched from the melt and DFT then relaxed. One cell's values scatter about the glass's. Springs kept the hot anions from pairing. So fast a quench leaves more disorder than a real glass has, and the composition may really crystallise or unmix. VASP then calculated the cells in r²SCAN+rVV10 at one k-point, without spin. A cell counts as relaxed if no force is over 0.15 eV/Å. A learned potential proposes how the ions follow a strain or a field, and directions in which it slides are pinned. That can leave one cell's modulus a fifth too high. The moduli are Voigt's averages, an upper bound. Neighbours are counted within 1.32 times the cation's usual distance to its three nearest anions, and their means are over the cations. The mean bond length averages each kind of bond's median. The formation energy is from the elements' crystals and molecules, whose runs had their own cutoff and k-meshes, with no correction. The electrons' responses are plain r²SCAN's. The spectrum is of independent electrons on a finer mesh, with the empty bands raised by HSE06's shift. Tauc's line is fitted where α is 30,000 to 200,000 per cm, and no gap is given where it ends well below the cells' lowest transitions. The index is at 633 nm, from ε∞ in a finite field, with that spectrum's dispersion.", "check_against_measurements": {"summary": "Against measurements on dense films and bulk glasses of oxides and oxynitrides, this method's mean error, and its root-mean-square error in a change, were: density 1% low and 5% (45 cases); Young's modulus 18% low and 21% (29 cases); index 1% high and 3% (34 cases); dielectric constant κ 3% low and 37% (76 cases); Tauc gap 13% low and 23% (31 cases, and 1 with no value). Over amorphous materials of all sorts, they were 1% high and 2% for 50 bond lengths, and 1% high and 13% for 53 coordination numbers. No formation energy or thermal conductivity was compared.", "properties": {"density": {"bar": "met", "least_change_taken_as_resolved": "12%"}, "Young's modulus": {"bar": "missed, with an error in a change of 21% (23% among films), against a bar of 11% and 64% for predicting no change", "least_change_taken_as_resolved": "26%"}, "refractive index": {"bar": "missed, with an error in a change of 4.1% among films, against a bar of 3.5% and 19% for predicting no change", "least_change_taken_as_resolved": "7%"}, "dielectric constant κ": {"bar": "missed, with an error in a change of 37% (45% among films), against a bar of 15% and 90% for predicting no change", "least_change_taken_as_resolved": "57%"}, "Tauc gap": {"bar": "missed, with an error in a change of 23%, against a bar of 9% and 39% for predicting no change", "least_change_taken_as_resolved": "26%"}, "mean bond length": {"bar": "missed, with an error in a change of 2.7% among films, against a bar of 2% and 22% for predicting no change", "least_change_taken_as_resolved": "4%"}, "mean coordination number": {"bar": "missed, with an error in a change of 13% (15% among films), against a bar of 10% and 69% for predicting no change", "least_change_taken_as_resolved": "17%"}}}, "atoms_in_the_cell": {"Al": 34, "Hf": 6, "O": 63}, "density_g_per_cm3": 4.633, "youngs_modulus_gpa": 156.096, "mean_coordination": 5.0, "mean_bond_length_angstrom": 1.88, "formation_energy_ev_per_atom": -3.295, "static_dielectric_constant": 12.502, "refractive_index": 1.791, "tauc_gap_ev": 6.038, "bulk_modulus_gpa": 111.809, "shear_modulus_gpa": 61.585, "electronic_dielectric_constant": 3.149, "hse06_gap_between_levels_at_gamma_ev": 5.628, "failures": [], "structure_from_the_learned_potential": {"cubic_cell_side_angstrom": 10.261, "positions_angstrom": {"Al": [[2.665, 1.483, 2.628], [7.183, 6.836, 4.859], [8.237, 2.284, 1.52], [8.33, 1.423, 5.056], [8.003, 7.151, 8.411], [9.891, 2.088, 7.864], [1.733, 8.97, 1.175], [9.581, 7.102, 0.273], [8.084, 9.161, 6.713], [3.981, 7.302, 4.348], [0.255, 4.679, 8.723], [0.694, 3.65, 2.781], [3.943, 7.25, 1.321], [6.346, 3.283, 4.053], [5.8, 5.744, 10.21], [3.654, 4.814, 3.165], [3.178, 8.882, 8.835], [5.242, 8.274, 6.921], [3.922, 3.621, 6.037], [1.63, 7.767, 6.51], [6.766, 8.752, 0.81], [1.358, 5.285, 5.766], [2.626, 1.441, 8.751], [0.478, 0.02, 3.62], [5.949, 5.533, 6.984], [0.506, 1.719, 0.388], [3.229, 5.82, 8.471], [1.167, 2.142, 5.535], [5.904, 1.143, 6.511], [6.854, 3.287, 8.473], [2.748, 4.057, 0.547], [7.507, 0.829, 9.281], [0.164, 9.443, 8.83], [8.412, 8.889, 3.485]], "Hf": [[8.581, 4.263, 6.026], [3.148, 0.199, 6.021], [0.89, 6.708, 3.334], [5.285, 2.43, 0.602], [5.334, 0.186, 3.32], [8.233, 5.263, 2.53]], "O": [[5.162, 9.818, 6.07], [3.672, 0.138, 8.172], [2.281, 7.589, 2.188], [6.624, 2.57, 2.336], [7.067, 5.266, 1.087], [4.269, 1.026, 1.802], [4.111, 7.578, 8.118], [0.421, 8.457, 0.08], [9.212, 0.593, 8.66], [5.455, 6.921, 5.663], [2.697, 5.944, 4.494], [3.451, 2.594, 9.76], [9.313, 8.412, 7.747], [4.265, 1.978, 6.516], [9.403, 1.047, 1.208], [4.634, 3.858, 4.393], [8.533, 3.339, 7.907], [7.723, 0.575, 6.461], [7.023, 5.076, 4.238], [1.989, 4.85, 2.297], [4.265, 4.911, 7.262], [8.128, 3.045, 4.445], [9.347, 3.584, 1.983], [1.167, 2.193, 3.713], [0.56, 7.043, 5.337], [4.153, 3.719, 1.73], [0.085, 4.83, 4.155], [6.401, 10.261, 0.032], [10.209, 8.595, 3.182], [6.535, 6.074, 8.587], [9.02, 0.353, 3.904], [6.532, 3.877, 6.683], [1.639, 0.078, 2.262], [4.477, 6.319, 2.829], [6.306, 1.606, 8.193], [5.662, 3.982, 9.578], [3.913, 5.81, 0.014], [7.765, 8.535, 5.135], [6.267, 1.525, 4.714], [3.071, 8.386, 5.632], [1.406, 0.477, 9.725], [3.215, 8.66, 0.271], [7.814, 6.156, 6.455], [1.25, 0.235, 5.227], [1.88, 4.906, 9.412], [3.541, 0.991, 4.172], [9.73, 2.189, 6.043], [7.465, 2.392, 10.18], [1.614, 8.879, 7.883], [5.593, 7.483, 0.687], [8.076, 7.933, 10.173], [0.256, 2.928, 9.331], [7.039, 9.479, 2.457], [6.808, 8.46, 7.705], [4.574, 8.721, 3.475], [7.972, 7.129, 3.26], [9.9, 6.245, 1.743], [2.184, 3.645, 5.691], [2.035, 6.23, 7.21], [1.691, 2.622, 1.382], [9.423, 6.019, 9.149], [0.105, 4.649, 6.927], [1.564, 1.657, 7.321]]}}, "structure_relaxed_by_dft": {"cubic_cell_side_angstrom": 10.241, "positions_angstrom": {"Al": [[2.682, 1.485, 2.605], [7.174, 6.829, 4.849], [8.232, 2.278, 1.519], [8.297, 1.429, 5.042], [7.986, 7.133, 8.37], [9.87, 2.089, 7.843], [1.721, 8.937, 1.19], [9.539, 7.091, 0.278], [8.061, 9.154, 6.696], [3.968, 7.266, 4.341], [0.248, 4.671, 8.712], [0.698, 3.633, 2.77], [3.944, 7.24, 1.34], [6.331, 3.289, 4.046], [5.79, 5.737, 10.191], [3.649, 4.783, 3.154], [3.17, 8.857, 8.83], [5.206, 8.265, 6.895], [3.904, 3.605, 6.027], [1.613, 7.75, 6.503], [6.74, 8.751, 0.804], [1.356, 5.269, 5.751], [2.632, 1.437, 8.719], [0.476, 0.056, 3.586], [5.93, 5.522, 6.965], [0.516, 1.715, 0.385], [3.221, 5.808, 8.458], [1.153, 2.13, 5.515], [5.884, 1.154, 6.509], [6.849, 3.3, 8.467], [2.763, 4.052, 0.543], [7.493, 0.83, 9.26], [0.164, 9.426, 8.817], [8.405, 8.873, 3.471]], "Hf": [[8.574, 4.269, 6.002], [3.121, 0.19, 6.015], [0.879, 6.691, 3.325], [5.293, 2.379, 0.584], [5.314, 0.17, 3.353], [8.218, 5.231, 2.533]], "O": [[5.149, 9.808, 6.017], [3.674, 0.122, 8.151], [2.282, 7.562, 2.198], [6.623, 2.599, 2.323], [7.081, 5.286, 1.066], [4.283, 1.003, 1.809], [4.096, 7.553, 8.106], [0.417, 8.433, 0.083], [9.191, 0.591, 8.647], [5.441, 6.903, 5.655], [2.687, 5.92, 4.49], [3.456, 2.579, 9.735], [9.294, 8.403, 7.721], [4.248, 1.971, 6.515], [9.399, 1.035, 1.216], [4.628, 3.855, 4.396], [8.523, 3.355, 7.898], [7.697, 0.589, 6.457], [7.004, 5.078, 4.247], [1.98, 4.839, 2.303], [4.253, 4.891, 7.245], [8.122, 3.052, 4.417], [9.35, 3.575, 1.958], [1.129, 2.158, 3.696], [0.551, 7.032, 5.323], [4.137, 3.68, 1.738], [0.08, 4.806, 4.157], [6.365, 0.044, 0.056], [10.197, 8.594, 3.146], [6.52, 6.06, 8.565], [8.994, 0.351, 3.903], [6.527, 3.87, 6.662], [1.659, 0.08, 2.249], [4.474, 6.29, 2.827], [6.287, 1.619, 8.188], [5.655, 3.973, 9.584], [3.908, 5.789, 0.027], [7.732, 8.533, 5.116], [6.261, 1.537, 4.71], [3.078, 8.357, 5.642], [1.404, 0.479, 9.693], [3.205, 8.638, 0.284], [7.814, 6.163, 6.452], [1.238, 0.216, 5.212], [1.873, 4.899, 9.402], [3.526, 1.005, 4.168], [9.699, 2.187, 6.028], [7.469, 2.389, 10.16], [1.61, 8.864, 7.87], [5.584, 7.473, 0.688], [8.052, 7.946, 10.138], [0.265, 2.919, 9.308], [7.02, 9.46, 2.457], [6.779, 8.453, 7.678], [4.526, 8.69, 3.453], [7.992, 7.106, 3.263], [9.872, 6.22, 1.735], [2.172, 3.626, 5.663], [2.028, 6.212, 7.196], [1.698, 2.615, 1.38], [9.391, 6.014, 9.124], [0.116, 4.628, 6.918], [1.565, 1.641, 7.292]]}}, "run_times": ["melt and quench on the learned potential PET-MAD-S 1.6 (with VASP's single points, to correct its pressure), 3 runs (103 atoms): 3,259 to 3,367 s each on 4 vCPUs (Intel Xeon).", "r²SCAN+rVV10 relaxation in VASP, 6 runs (103 atoms): 239 to 573 s each on 16 vCPUs (AMD EPYC, Intel Xeon).", "r²SCAN response to a field in VASP, 4 runs (103 atoms): 548 to 1,065 s each on 16 vCPUs (AMD EPYC, Intel Xeon).", "r²SCAN+rVV10 force constants in VASP, 4 runs (103 atoms): 384 to 607 s each on 16 vCPUs (AMD EPYC, Intel Xeon).", "r²SCAN+rVV10 elastic constants in VASP, 6 runs (103 atoms): 692 to 1,715 s each on 16 vCPUs (AMD EPYC, Intel Xeon).", "HSE06 levels in VASP, 4 runs (103 atoms): 109 to 140 s each on 16 vCPUs (AMD EPYC, Intel Xeon).", "r²SCAN optical spectrum in VASP, 4 runs (103 atoms): 307 to 468 s each on 16 vCPUs (AMD EPYC, Intel Xeon).", "melt and quench on the learned potential PET-MAD-S 1.6, 3 runs (103 atoms): 2,969 to 3,914 s each on 4 vCPUs (Intel Xeon)."]}